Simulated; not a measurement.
{"formula": "SrBi2Ta2O9", "space_group": "Cmc2_1", "property": "barrier to an ion's migration", "of": {"ion": "Sr", "charge": 2, "mechanism": "vacancy", "path": "the easiest"}, "method": {"name": "r²SCAN in a supercell, on paths from nudged elastic bands in the learned potential PET-MAD", "program": "The DFT code, with UPET 0.3.1 and ASE 3.30 for the paths", "known_error": "For doubly charged ions in crystals without moments we have compared only four barriers with measurements, which plain r²SCAN missed by 0.1 to 0.3 eV, three of them too low; the highest of those barriers is about 2.7 eV."}, "notes": ["The barrier is the least energy, above the lowest form of one isolated vacancy, at which the hops that were found join into an endless path. The energy to make the vacancy, its binding to other defects, and zero-point motion are left out.", "The supercell has 112 atoms and repeats every 7.9 Å, with the crystal's lattice held. The vacancy is made by removing Sr²⁺, against a uniform background charge, so no polaron goes with it.", "The potential's own values and the size corrections come from structures that the learned potential PET-MAD relaxed and DFT didn't. The potential was trained on r²SCAN, and has no notion of charge.", "Each energy has its own size correction, for the strain between the defect and its periodic copies, which the potential finds in a cell of 224 atoms. By a sum over point charges, the charge's interaction with its copies makes the barrier too high by about 3.4 eV divided by the static permittivity, which wasn't calculated.", "The search follows a limited number of forms and hops, and can miss a lower path.", "Fixed settings of the search for hops, unless a run says otherwise: BFGS relaxes the defect's forms to 0.015 eV/Å or for 150 steps, whichever comes first. A band starts with 5 to 9 images between its ends, and has springs of 1 eV/Å² and the improved tangent. FIRE moves it to 0.3 eV/Å or for 25 steps, and then, with its top image climbing and looser limits for the others, to 0.04 eV/Å or for 80 steps. A band that passes a resting place is split there. A top image that hasn't settled is then moved on its own, by BFGS. A hop is given up if its ends relax to other places, if over 0.12 eV/Å is left on its top image, or if an atom jumps over 2.2 Å between images. In a larger cell BFGS relaxes each form and saddle to 0.01 eV/Å or for 110 steps, with a saddle kept from moving along its band. Any band still running 120 minutes into the search is stopped, and so is any relaxation at 180 minutes.", "Fixed settings of DFT's correction of a hop: it takes up to 10 quasi-Newton steps, which start from the potential's force constants and move no atom over 0.2 Å. They end once the next is predicted to change the energy by under 0.02 eV, or 0.06 after the last that is allowed, and that change is added. A saddle whose first forces reach 0.15 eV/Å (rms) is also tested by a step off it, if any step is left.", "The values leave out spin–orbit coupling."], "caution": "Some of these results are doubtful; see the notes after them.", "values": {"barrier_eV": 3.99, "path_crosses_the_crystal": "along c", "hops_calculated_in_DFT": [{"between": "two Sr sites", "length_Å": 3.94, "direction": "along ⟨011⟩", "saddle_above_the_lowest_form_eV": 3.99}, {"between": "two Sr sites", "length_Å": 3.91, "direction": "along ⟨011⟩", "saddle_above_the_lowest_form_eV": 4.4}], "neighbours_of_the_moving_ion": {"at_the_limiting_saddle": "4 O at 2.29 to 2.36 Å and 4 Ta at 3.06 to 3.17 Å", "nearest_other_atom_there": "O at 3.07 Å", "nearest_O_there_had_they_not_moved": "1.54 to 2.27 Å", "nearest_O_when_it_is_on_its_lattice_site": "9 at 2.53 to 2.88 Å"}, "size_correction_in_the_barrier_eV": -0.22, "by_the_learned_potential_alone": {"barrier_eV": 4.11, "energies_along_the_limiting_hop_without_size_correction_eV": [0.0, 0.19, 1.01, 2.86, 4.34, 2.83, 0.97, 0.19, 0.01], "limiting_hop_bows_by_Å": 0.2}}, "structure": {"cell": {"a": 25.135, "b": 5.552, "c": 5.558}, "sites": [["Sr", "4a", 0, 0.2479, 0], ["Bi", "8b", 0.1999, 0.2819, 0.0868], ["Ta", "8b", 0.0833, 0.2521, 0.497], ["O", "4a", 0, 0.2068, 0.4828], ["O", "8b", 0.0675, 0.491, 0.7453], ["O", "8b", 0.0836, 0.0133, 0.2252], ["O", "8b", 0.1567, 0.3169, 0.4772], ["O", "8b", 0.2502, 0.0203, 0.2955]], "relaxed_in": "r²SCAN", "starting_structure": "a measured one from the Crystallography Open Database"}, "ground_state": {"method": "r²SCAN", "program": "dft", "energy_above_hull_meV_per_atom": 0, "magnetic_order": "none"}, "notes_on_the_results": {"notes": ["On the potential's vacancy and saddle, r²SCAN found forces of 0.10 eV/Å (rms). Relaxing them in r²SCAN moved atoms by up to 0.09 Å. That took 1 step for the vacancy and 1 step for the saddle.", "By the potential alone, on structures that it relaxed and with its size corrections, joining hops into one network in the bc plane takes 0.37 eV more than its own easiest path.", "No barrier is given for all three directions, since Sr's sites don't join up in all three directions by hops of up to 5.4 Å, the longest that the search follows.", "The potential's own barrier is rough, as any over 3 eV is, since a potential learns few cells that are so squeezed.", "In the supercell the potential has 4.34 eV for the saddle that limits its own easiest path, and on the same structures, with no atom moved, a second potential, PET-OMat, has 4.03 eV.", "The remaining notes are on the crystal's structure and ground state.", "Without spin–orbit coupling, a wide gap in r²SCAN of an oxide of Bi is typically within about 10% of the measured edge of absorption."]}, "run_times": {"this_property": ["The learned potential PET-MAD, relaxations and nudged elastic bands for a vacancy's hops (111 atoms, at least 2 paths, minima and saddles relaxed again with 223 atoms): 7.6 min on 16 vCPUs (AMD EPYC).", "The learned potential PET-MAD, finite-difference Hessian to precondition DFT's steps, 3 runs (111 atoms): 2.3 to 3.0 min each on 4 vCPUs (AMD EPYC), summing to 8.2 min.", "r²SCAN single point, 6 runs (111 atoms, 1 k-point, charged cell): 68 to 72 s each on 4 vCPUs (AMD EPYC), summing to 7.0 min.", "Together these used 3.0 vCPU-hours."]}}